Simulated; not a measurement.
{"formula": "Sr2Cu2Ga", "space_group": "Immm", "property": "electric field gradients and quadrupole couplings", "method": {"name": "r²SCAN", "program": "dft", "known_error": "In our tests on 74 crystals, 83 quadrupole couplings of various elements lay typically 10% from the measured ones, and within 25% four times in five, though small ones can be far off."}, "notes": ["The gradients are for atoms at rest. Vzz is the tensor's principal value of largest size. A coupling is the size of eQVzz/h, for the isotope's tabulated quadrupole moment Q (Stone, IAEA, INDC(NDS)-0833, 2021)."], "caution": "Some of these results are doubtful; see the notes after them.", "structure": {"cell": {"a": 4.351, "b": 5.822, "c": 9.54}, "sites": [["Sr", "4i", 0, 0, 0.313], ["Cu", "4g", 0, 0.2163, 0], ["Ga", "2b", 0, 0.5, 0.5]], "relaxed_in": "r²SCAN", "starting_structure": "a calculated one from the Alexandria database"}, "values": {"sites": {"Sr": {"Vzz_1e21_V_per_m2": -2.16, "asymmetry": 0.74, "isotope": "87Sr", "quadrupole_coupling_size_MHz": 15.9, "highest_NQR_line_MHz": 2.53}, "Cu": {"Vzz_1e21_V_per_m2": 5.6, "asymmetry": 0.12, "Vzz_axis": "along c", "isotope": "63Cu", "quadrupole_coupling_size_MHz": 29.8, "highest_NQR_line_MHz": 14.9}, "Ga": {"Vzz_1e21_V_per_m2": 3.67, "asymmetry": 0.49, "isotope": "69Ga", "quadrupole_coupling_size_MHz": 15.2, "highest_NQR_line_MHz": 7.88}}}, "ground_state": {"method": "r²SCAN", "program": "dft", "energy_above_hull_meV_per_atom": 45, "magnetic_order": "none"}, "notes_on_the_results": {"notes": ["By Löwdin's projections, Cu's d orbitals hold 9.75 electrons, and dxy + dx²−y² − (dxz + dyz)/2 − dz² is −0.02, with z along the axis of Vzz. These counts move charge from anions to cations, so they compare only between sites with like neighbours, and to about 0.03 electron. A positive imbalance makes Vzz more positive, but uneven p orbitals, which aren't counted, often outweigh it.", "At Sr and Ga, a coarser mesh of k-points may change the gradient by up to a quarter, or by 0.04 × 10²¹ V/m² where it is small."]}, "run_times": {"this_property": ["r²SCAN single point with electric field gradients (5 atoms, 3,645 k-points): 18 s on 16 vCPUs (AMD EPYC).", "r²SCAN single point with electric field gradients (5 atoms, 1,944 k-points): 37 s on 4 vCPUs (AMD EPYC).", "r²SCAN single point (5 atoms, 784 k-points): 21 s on 4 vCPUs (AMD EPYC).", "Together these used 8.7 vCPU-minutes."]}}